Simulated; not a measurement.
{"formula": "ZnSnP14", "space_group": "Pnma", "property": "orbital make-up of the electronic states", "method": {"name": "r²SCAN, with Löwdin's projections of the states", "program": "our DFT code", "known_error": "In our tests on 61 crystals, our DFT code and VASP agreed within 0.05 eV on a centre and 1 point on a share nine times in ten, but another choice of orbitals often changes a share by 10 to 60% of itself, and typically moves a centre by 0.1 eV, or by 0.3 for an early metal's d and 0.7 for a metal's p."}, "notes": ["Our DFT code projects the states on free atoms' orbitals, made orthogonal by Löwdin's method, and our own script averages over energy, so counts and shares are approximate.", "A shell's centre is the mean energy of the middle 80% of its filled states, over all its element's atoms, and its marks are the means around their 10% and 90% points. Its count includes its share of the bonds, so a formally empty shell has one too.", "In our tests against measurement (in arXiv:1505.05245 and arXiv:2007.11150), r²SCAN put the d states of Zn and Cd 1.6 to 3.2 eV too high.", "Energies are from the valence-band top, and states are counted down to −17 eV. A shell may have gaps between its marks, so its centre is a mean and needn't be a level. Weight in a distant band can pull a mark far out, and the centre too.", "The shares of the highest filled and the lowest empty state are means over any states that are degenerate with them. Those within 0.3 eV can differ, since a flatter band nearby can outweigh that state.", "The rest of the states lies in shells that aren't named, such as most elements' outer s, or in no orbital, as between the atoms. Most metals' empty p shells aren't projected on, so their neighbours' counts and shares take in part of that weight.", "These states are calculated without spin–orbit coupling, which would split Sn 5p.", "The remaining notes are on the crystal's structure and ground state.", "The gap in r²SCAN is typically 20 to 30% too narrow, by our tests."], "values": {"filled_shells": {"Zn 3d": {"electrons_per_atom": 10.0, "centre_eV": -6.98, "lower_mark_eV": -7.4, "upper_mark_eV": -6.6}, "Sn 5s": {"electrons_per_atom": 1.8, "centre_eV": -5.44, "lower_mark_eV": -9.0, "upper_mark_eV": -0.9}, "Sn 5p": {"electrons_per_atom": 1.9, "centre_eV": -2.94, "lower_mark_eV": -9.5, "upper_mark_eV": -0.5}, "P 3p": {"electrons_per_atom": 3.4, "centre_eV": -3.95, "lower_mark_eV": -9.9, "upper_mark_eV": -1.0}}, "shares_within_0.3_eV_of_the_valence_band_top_percent": {"P 3p": 73, "Sn 5p": 11, "Sn 5s": 8, "the rest": 8}, "shares_within_0.3_eV_of_the_conduction_band_bottom_percent": {"P 3p": 70, "Sn 5p": 4, "the rest": 25}, "shares_of_the_highest_filled_state_percent": {"P 3p": 74, "Sn 5p": 11, "Sn 5s": 5, "the rest": 10}, "shares_of_the_lowest_empty_state_percent": {"P 3p": 75, "Sn 5p": 1, "the rest": 24}}, "structure": {"cell": {"a": 12.928, "b": 9.809, "c": 10.717}, "sites": [["Zn", "4c", 0.1728, 0.25, -0.0061], ["Sn", "4c", 0.3252, 0.25, 0.5936], ["P", "4c", 0.0262, 0.25, 0.8453], ["P", "4c", 0.0951, 0.25, 0.3946], ["P", "4c", 0.3168, 0.25, 0.8468], ["P", "4c", 0.4516, 0.25, 0.2228], ["P", "8d", 0.0239, 0.5776, 0.8521], ["P", "8d", 0.0573, 0.0825, 0.7135], ["P", "8d", 0.0874, 0.5773, 0.4101], ["P", "8d", 0.1434, 0.0523, 0.1242], ["P", "8d", 0.1869, 0.0785, 0.3204]], "relaxed_in": "r²SCAN", "starting_structure": "a calculated one from the Materials Project"}, "ground_state": {"method": "r²SCAN", "program": "our DFT code", "energy_above_hull_meV_per_atom": 0, "magnetic_order": "none"}, "run_times": {"this_property": ["Our DFT code, r²SCAN single point with density of states (64 atoms, 3×3×3 k-mesh, 180-point k-mesh for the density of states): 3.5 min on 16 vCPUs (AMD EPYC)."]}}